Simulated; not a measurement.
{"formula": "CsTi5Se8", "space_group": "C2/m", "property": "magnetic ground state among collinear orders", "method": {"name": "r²SCAN", "program": "dft", "known_error": "On metals with no moment on V to Ni or in an f shell in our tests, it told rightly whether a magnet has a net moment or is an antiferromagnet in 4 of 7, gave moments to 7 of 18 that have no magnetic order, and made weak magnets' moments several times too large. Its competing phases and elements may have used any of our builds. Put on one zero, their energies agreed within 0.13 meV per atom in nine of ten, but about one magnetic run in fifty ended in another state."}, "notes": ["The moments are spins alone, and a site's is that within a sphere whose radius is about 0.4 of its atom's shortest bond.", "A label such as Ti1 counts that element's sites, in the structure's order.", "Without a U, r²SCAN can turn an insulating sulfide or selenide with moments into a metal, as r²SCAN did GaV₄S₈ in our tests, though most such metals had no gap in HSE06 either.", "r²SCAN can give a metal moments that are too large, or that the real one lacks, and can choose the wrong order."], "caution": "Some of these results are doubtful; see the notes after them.", "structure": {"cell": {"a": 19.173, "b": 3.677, "c": 9.28, "beta": 104.27}, "sites": [["Cs", "2a", 0, 0, 0], ["Ti", "2d", 0, 0.5, 0.5], ["Ti", "4i", 0.1563, 0, 0.4971], ["Ti", "4i", 0.2086, 0, 0.8503], ["Se", "4i", 0.0736, 0, 0.6692], ["Se", "4i", 0.2592, 0, 0.3379], ["Se", "4i", 0.336, 0, 0.0045], ["Se", "4i", 0.4104, 0, 0.6707]], "relaxed_in": "r²SCAN", "starting_structure": "a calculated one from the Materials Project"}, "values": {"magnetic_order": "antiferromagnetic", "kind_of_order_is_decided_in_this_method": false, "net_moment_μB_per_formula_unit": 0.0, "site_moments_μB": {"Ti1": [0.7, -0.7], "Ti2": [0.57, -0.57], "Ti3": [0.73, -0.73], "Se3": [0.04, -0.04], "Se4": [0.04, -0.04]}, "list_of_orders": [{"order": "the ground state's order (spins opposed in all of the Ti2–Ti3 pairs at 3.18 Å, none of the Ti3–Ti3 pairs at 3.38 Å, none of the Ti1–Ti2 pairs at 3.52 Å, all of the Ti2–Ti2 pairs at 4.02 Å, all of the Ti1–Ti3 pairs at 4.85 Å and none of the Ti2–Ti3 pairs at 4.96 Å)", "energy_meV_per_magnetic_atom": -4.9}, {"order": "spins opposed in all of the Ti2–Ti3 pairs at 3.18 Å, none of the Ti3–Ti3 pairs at 3.38 Å, none of the Ti1–Ti2 pairs at 3.52 Å, none of the Ti2–Ti2 pairs at 4.02 Å, all of the Ti1–Ti3 pairs at 4.85 Å and all of the Ti2–Ti3 pairs at 4.96 Å", "energy_meV_per_magnetic_atom": -1.3}, {"order": "parallel spins", "energy_meV_per_magnetic_atom": 0}]}, "ground_state": {"method": "r²SCAN", "program": "dft", "energy_above_hull_meV_per_atom": 0}, "notes_on_the_results": {"notes": ["By their coarse meshes of k-points, the list's energies can be several meV off.", "The magnetic order is undecided, since the lowest states are too close to rank with confidence. One of them has a net moment of 4.9 μB per formula unit, and the values are for another. Spins are opposed in all of the Ti2–Ti3 pairs at 3.18 Å and in none of the Ti3–Ti3 pairs at 3.38 Å.", "This is the lowest state found from 16 collinear starts. The list's distances and energies, per Ti, are from rougher runs with fewer k-points, on one structure close to the final one. With the two compared states relaxed and with the full k-points, this state lies 1.7 meV per Ti below parallel spins. The list leaves out further states, from +19.8 up."]}}